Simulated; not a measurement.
{"material": "amorphous Ti₃₉Si₃₇Hf₂₄ oxide", "nominal_atomic_percent": {"Hf": 8.0, "O": 66.67, "Si": 12.33, "Ti": 13.0}, "how_its_cells_were_made": "The learned potential PET-MAD-S 1.6 cooled 6 melts of about 100 atoms (starting temperature 3900 to 4400 K) at 85 to 96 K/ps, with its pressure corrected to DFT's, to 45% of their starting temperature, and then to 300 K in a few ps. VASP, in r²SCAN+rVV10 without spin, then relaxed each glass's atoms and volume at 0 K. Springs kept the hot anions from pairing. So fast a quench leaves more disorder than a real glass has, and the composition may really crystallise or unmix.", "cell": "Number 2 of 6. One cell's values scatter about the glass's.", "atoms_in_the_cell": {"Hf": 8, "O": 66, "Si": 12, "Ti": 13}, "structure": {"method": "A learned potential's quench, last relaxed in r²SCAN+rVV10 by our DFT code.", "cubic_cell_side_angstrom": 10.755, "positions_angstrom": {"Hf": [[10.19, 8.88, 5.65], [1.99, 4.86, 0.6], [5.95, 4.37, 10.17], [1.59, 1.06, 5.31], [10.57, 8.83, 8.99], [8.51, 4.1, 2.45], [1.08, 5.87, 7.74], [4.24, 3.64, 6.88]], "O": [[8.26, 1.06, 9.0], [1.39, 4.59, 9.51], [4.25, 7.89, 5.53], [8.0, 10.66, 0.82], [1.94, 7.04, 5.98], [3.17, 2.55, 5.29], [5.86, 0.93, 4.96], [2.26, 3.91, 7.36], [6.47, 6.86, 5.77], [4.03, 4.94, 3.2], [7.91, 6.96, 8.36], [7.8, 4.35, 9.22], [1.72, 1.7, 3.37], [0.71, 1.11, 0.99], [2.93, 10.45, 0.94], [9.43, 8.58, 10.54], [5.24, 9.36, 1.35], [1.0, 10.09, 9.9], [8.52, 2.83, 0.57], [10.23, 0.27, 4.71], [8.35, 4.92, 6.65], [5.88, 3.43, 5.41], [4.71, 10.64, 9.81], [3.95, 5.32, 5.78], [4.08, 5.07, 0.6], [1.33, 9.72, 5.42], [4.56, 3.57, 8.93], [2.79, 9.02, 7.89], [3.64, 8.26, 10.34], [2.7, 1.86, 9.54], [0.28, 3.61, 0.85], [9.97, 5.44, 8.79], [5.95, 2.18, 10.45], [10.36, 2.66, 8.98], [5.36, 6.88, 2.26], [9.04, 5.26, 0.85], [6.97, 8.88, 9.95], [5.75, 5.07, 7.39], [7.35, 5.07, 3.83], [2.53, 7.63, 3.4], [3.27, 6.44, 8.22], [0.19, 2.79, 5.13], [5.44, 7.84, 8.15], [10.52, 7.79, 4.01], [0.12, 5.12, 6.23], [1.1, 6.34, 1.45], [3.47, 10.73, 5.74], [8.23, 9.03, 5.51], [7.62, 2.38, 3.64], [6.09, 8.96, 3.73], [10.58, 7.68, 7.24], [4.88, 2.47, 3.12], [1.32, 7.41, 9.33], [1.76, 4.74, 4.2], [6.12, 6.34, 10.16], [0.96, 1.45, 7.22], [9.91, 4.77, 3.71], [7.58, 8.2, 1.68], [4.78, 1.56, 7.38], [9.98, 10.18, 7.57], [0.74, 9.32, 1.71], [8.79, 1.87, 6.33], [5.79, 9.89, 6.69], [2.3, 3.26, 1.84], [6.32, 4.45, 1.5], [10.02, 2.41, 2.77]], "Si": [[0.77, 2.36, 2.0], [4.15, 9.68, 0.23], [2.87, 7.83, 9.01], [6.09, 2.32, 4.21], [4.98, 0.4, 6.21], [1.33, 10.42, 0.69], [6.62, 7.51, 9.2], [0.25, 4.41, 4.82], [8.04, 9.09, 0.41], [8.46, 5.44, 8.17], [6.06, 8.32, 2.26], [5.01, 5.34, 1.96]], "Ti": [[4.48, 1.62, 9.3], [0.89, 7.76, 2.6], [6.94, 5.08, 5.54], [4.85, 6.61, 6.95], [7.66, 1.41, 10.62], [9.65, 1.27, 7.77], [9.68, 4.16, 10.38], [2.81, 8.86, 6.1], [6.52, 8.71, 5.45], [3.22, 3.14, 3.52], [9.41, 1.8, 4.54], [1.43, 2.74, 8.54], [2.86, 6.27, 4.57]]}}, "density": {"method": "The volume that VASP's r²SCAN+rVV10 gave after the learned potential's quench.", "known_error": "It was 4% from the measured density (root mean square) in 45 oxide glasses and dense films.", "g_per_cm3": 4.6}, "thermal_conductivity": {"method": "Calculated by the harmonic theory of Allen and Feldman, in r²SCAN+rVV10 without spin, by our plane-wave PAW DFT code. That relaxed the cell's atoms again at its volume, to 0.003 eV/Å, and found its force constants by perturbation theory, at 500 eV and Γ. They were interpolated to 4×4×4 wavevectors, with the long-ranged forces of the Born charges. A mode's diffusivity sums its couplings to the others by the heat flux, and we gave that sum's delta function a Gaussian's standard deviation of 1.3 meV, which is four spacings of the lower half of the modes. The modes have Bose–Einstein statistics, and the structure is frozen at every temperature. Anharmonicity, the long free paths of sound waves, any electrons' heat and a film's interfaces are left out.", "known_error": "It usually reads low, and it failed its check on films. For about 55 bulk oxide glasses at room temperature, it gave a median 0.8 of the measured value, and 0.65 to 1.1 for eight in ten. About a quarter of those were measured as diffusivities, which we multiplied by our own heat capacities. For 19 oxide and nitride films the median was 0.8 too, but that range was 0.5 to 1.6, and it predicted the changes between one laboratory's films no better than assuming none. In–Zn and In–Ga–Zn oxides read 0.45 to 0.75, and no oxide of Hf or Zr could be checked. Other temperatures are nearly unchecked, and the cold values can be much lower still, as Si₃N₄'s was at 100 K.", "at_300_k_w_per_m_k": 0.787, "along_x_y_and_z_at_300_k_w_per_m_k": [0.763, 0.824, 0.775], "by_temperature_w_per_m_k": {"100 K": 0.373, "150 K": 0.525, "200 K": 0.639, "250 K": 0.724, "300 K": 0.787, "400 K": 0.872, "500 K": 0.923, "600 K": 0.956}}, "dielectric_response": {"method": "Perturbation theory in r²SCAN+rVV10 by our DFT code, on a shifted 2×2×2 mesh, with the ions' part from the harmonic modes at Γ. One soft mode can dominate that part in a cell.", "known_error": "These weren't themselves checked against measurements. In 356 oxide cells both constants were a median 2% above those of a method in VASP, whose static constant erred by about 25% against measured oxides. That one was 1.6 to 1.8 times too high for five of nine films with much La or Zr, and only 0.4 to 0.6 of the four highest measured constants, those of Nb₂O₅, SrTa₂O₆, LaLuO₃ and a bismuth borate.", "electronic_dielectric_constant": 3.73, "static_dielectric_constant": 13.4, "mean_born_charges_e": {"Hf": 4.97, "O": -2.16, "Si": 3.7, "Ti": 4.48}}, "run_times": ["r²SCAN+rVV10 relaxation, perturbation theory with a field and Allen–Feldman sums in our DFT code (99 atoms): 628 s on 16 vCPUs (AMD EPYC)."]}